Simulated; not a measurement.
{"formula": "LaMg2Au2Zn2", "space_group": "R-3m", "property": "plasma frequency and Fermi velocity", "method": {"name": "r²SCAN", "program": "The DFT code and BoltzTraP2 26.3.1", "known_error": "In our tests on 28 metals, its plasma frequencies missed the measured ones by 13% in the median and were mostly too high, most of all in the magnets Fe and FeSn, at 1.7 and 2.6 times the measured."}, "notes": ["BoltzTraP2 interpolated the bands from 396 irreducible k-points. The sums over the Fermi surface are at 300 K, without spin–orbit coupling. The plasma frequency is Drude's, unscreened. All electrons are taken to have one mean free path λ, which isn't calculated. Correlations that make electrons heavier are left out."], "values": {"plasma_frequency_eV": 5.19, "rms_fermi_velocity_1e5_m_per_s": 5.75, "resistivity_times_mean_free_path_1e-16_ohm_m2": 11.8, "lowest_plasma_frequency_eV": 3.98, "highest_plasma_frequency_eV": 5.7, "resistivity_times_mean_free_path_along_best_axis_1e-16_ohm_m2": 10.3, "resistivity_times_mean_free_path_along_worst_axis_1e-16_ohm_m2": 16.6}, "structure": {"cell": {"a": 4.521, "c": 24.857}, "sites": [["La", "3a", 0, 0, 0], ["Mg", "6c", 0, 0, 0.1344], ["Au", "6c", 0, 0, 0.2469], ["Zn", "6c", 0, 0, 0.4164]], "relaxed_in": "r²SCAN", "starting_structure": "a calculated one from the Alexandria database"}, "ground_state": {"method": "r²SCAN", "program": "dft", "energy_above_hull_meV_per_atom": 40, "magnetic_order": "none"}, "notes_on_the_results": {"notes": ["The plasma frequency is 5.70 eV in the ab plane and 3.98 along c, with a root mean square of 5.19. On their own k-mesh, these sums have 0.65 states per eV and atom at the Fermi level.", "The resistivity times λ is 10.3 × 10⁻¹⁶ Ω m² in the ab plane and 16.6 along c, with a harmonic mean of 11.8."]}, "run_times": {"this_property": ["r²SCAN single point with band energies, 2 runs (7 atoms, 392 k-points): 14 s (bands at 58 k-points) and 21 s (bands at 169 k-points) on 4 vCPUs (AMD EPYC).", "r²SCAN single point with band energies, 3 runs (7 atoms, 392 k-points): from 9 s (bands at 396 k-points) to 11 s (bands at 320 k-points) on 16 vCPUs (AMD EPYC), summing to 30 s.", "BoltzTraP2, band interpolation and Boltzmann transport, 3 runs (7 atoms, 6 bands): from 9 s (396 irreducible k-points) to 14 s (169 irreducible k-points) on 4 vCPUs (AMD EPYC), summing to 33 s.", "Together these used 13 vCPU-minutes."]}}